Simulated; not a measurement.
{"formula": "Cs4Y3UTe8", "space_group": "R-3m", "property": "effective masses", "method": {"name": "r²SCAN+rVV10 without spin–orbit coupling or phonons, as the bare bands' conductivity masses, averaged over each edge's carriers at 300 K", "program": "The DFT code and BoltzTraP2 26.3.1", "known_error": "We have no test on magnets or on bands as narrow as its holes', whose masses depend strongly on the functional, and whose real carriers often hop as small polarons."}, "notes": ["A carrier's mass is the harmonic mean over directions.", "The distance to the next band is the least at one k-point, among the states within 0.1 eV of the edge.", "A density-of-states mass is that of one band with both spins which would hold as many carriers.", "The moments are held in their order, which a real crystal may have lost at 300 K. Another order, even of nearly the same energy, can halve or double a heavy mass.", "Values are capped at 50 mₑ. A heavier mass is only rough, and the interpolation's noise can make it far too light.", "The calculated cell is nearly 4 copies of a smaller one. That folds the bands, so the next band can be the same one, brought from another wavevector.", "In reality an actinide's 5f bands are much changed by spin–orbit coupling and by correlation, which are left out, so the figures for any edge that is made of them are only a rough guide.", "The remaining notes are on the crystal's structure and ground state.", "A partly filled 5f shell has several states in r²SCAN, and a calculation can end in one that is up to 0.1 eV per atom above the lowest, with another gap and another ranking of the magnetic orders.", "The ground state's moments on uranium are the spins alone, without the orbital moments that spin–orbit coupling brings. The real moments on uranium, and their order, may be quite different, or they may vanish.", "The ground state's two gaps alone don't show whether spin–orbit coupling has inverted the bands.", "With spin–orbit coupling a gap in r²SCAN+rVV10 is usually too narrow, unless the bands are inverted, so it needn't be nearer the real one than the gap without.", "r²SCAN+rVV10 can choose the wrong magnetic order, or give one to a crystal that really has none."], "caution": "Some of these results are doubtful; see the notes after them.", "values": {"electron_mass_mₑ": 0.48, "electron_masses_by_direction_mₑ": {"in the ab plane": 0.43, "along c": 0.62}, "electron_density_of_states_mass_mₑ": 0.67, "effective_density_of_conduction_states_at_300_K_per_cm3": 1.4e+19, "distance_to_the_next_conduction_band_of_its_spin_eV": 0.0, "distance_to_the_conduction_bottom_of_the_other_spin_eV": 0.09, "hole_mass_mₑ": 8.2, "hole_masses_by_direction_mₑ": {"in the ab plane": 5.6, "along c": "over 50"}, "hole_density_of_states_mass_mₑ": 3.4, "effective_density_of_valence_states_at_300_K_per_cm3": 1.5e+20, "distance_to_the_next_valence_band_of_its_spin_eV": 0.0, "distance_to_the_valence_top_of_the_other_spin_eV": 1.3}, "structure": {"cell": {"a": 9.077, "c": 26.589}, "sites": [["Cs", "3a", 0, 0, 0], ["Cs", "9e", 0.5, 0, 0], ["Y", "9d", 0.5, 0, 0.5], ["U", "3b", 0, 0, 0.5], ["Te", "6c", 0, 0, 0.2303], ["Te", "18h", 0.1634, 0.8366, 0.1022]], "relaxed_in": "r²SCAN+rVV10", "starting_structure": "a calculated one from the Alexandria database"}, "ground_state": {"method": "r²SCAN+rVV10", "program": "dft", "energy_above_hull_meV_per_atom": 0, "magnetic_order": "ferromagnetic", "kind_of_order_is_decided_in_this_method": false}, "notes_on_the_results": {"notes": ["Spin–orbit coupling, which is left out, takes much of r²SCAN+rVV10's gap, so the real masses may be far from these, and even several times lighter.", "Holes: 5.61 mₑ in the ab plane and 130 along c, with a harmonic mean of 8.24. Their density-of-states mass, that of one band with both spins which would hold as many carriers as all their valleys do, is 3.35 mₑ. At the edge's own wavevector, the next band of its spin lies 0.06 eV lower. Among the states within 0.1 eV of the edge, that vertical distance falls to zero. The other spin's edge lies about 1.30 eV lower.", "The gap of these bands, 0.32 eV, is well under HSE06's, 1.28, so their edges may be other states than the real ones, or have other shapes.", "The remaining notes are on the crystal's structure and ground state.", "The magnetic order is undecided, since the lowest states are too close to rank with confidence. The spins lie 9.1 Å or more apart and hardly couple, so they would be paramagnetic at all but the lowest temperatures.", "The gap depends on the order: in r²SCAN+rVV10 and on the same k-points, another state, with opposed spins and no net moment, has a gap that is 0.05 eV wider.", "In r²SCAN+rVV10, a gap as narrow as this crystal's is often half the real one, or less."]}, "run_times": {"this_property": ["r²SCAN+rVV10 single point with band energies, 6 runs (16 atoms, 4×4×4 k-mesh, spin-polarised): from 1.7 min (bands at 78 k-points) to 5.9 min (bands at 320 k-points) on 16 vCPUs (Intel Xeon), summing to 22 min.", "BoltzTraP2, band interpolation and Boltzmann transport (16 atoms, 9 bands, 311 irreducible k-points): 7 s on 4 vCPUs (Intel Xeon).", "Together these used 5.9 vCPU-hours."]}}